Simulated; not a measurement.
{"formula": "Ag2CdSiTe4", "space_group": "I-42m", "property": "point defect", "of": {"defect": "Si vacancy"}, "method": {"name": "r²SCAN+rVV10 supercell at one k-point, searched from several starting structures in PBEsol, corrected for its size, and set against HSE06's band edges", "program": "VASP 6.6.1, with our DFT code for the band edges and the permittivity, and pydefect 0.10.1 for the correction", "known_error": "This sort of defect wasn't checked systematically, but donors' levels deeper than 0.1 eV were 0.4 eV from measured ones on average, and anion vacancies' 0.6 eV; formation energies were 0.5 eV off for Schottky and Frenkel pairs, nearly all in halides, and a like calculation of neutral oxygen vacancies was 0.8 eV off."}, "notes": ["Charges from +4 to −4 were calculated, in a supercell of 48 atoms whose images lie 11.7 Å apart. There, at one mean-value k-point, away from Γ, VASP relaxed 58 defect structures with PBEsol, and then, with r²SCAN+rVV10, the best at each charge that the defect held. A relaxation stops, often at its first step in the second functional, once it is predicted to gain under 4 meV more in the first or 8 meV in the second, and that gain is counted. One that runs out of steps may have up to 50 meV left. The size correction (after Kumagai and Oba) uses a static permittivity of 11.0 to 12.1 by axis.", "The remaining notes are on the crystal's structure and ground state.", "r²SCAN+rVV10 puts Cu's and Ag's filled d levels too high, so such a compound's gap is typically 0.6 to 1.1 eV too narrow, and can close.", "With spin–orbit coupling a gap in r²SCAN+rVV10 is usually too narrow, so it needn't be nearer the real one than the gap without."], "caution": "Some of these results are doubtful; see the notes after them.", "values": {"host_band_gap_eV": 1.11, "stable_charges": null, "transition_levels": [{"charges": "+2/0", "above_valence_band_eV": null, "below_conduction_band_eV": null}, {"charges": "0/-1", "above_valence_band_eV": null, "below_conduction_band_eV": null}, {"charges": "-1/-2", "above_valence_band_eV": null, "below_conduction_band_eV": null}, {"charges": "-2/-3", "above_valence_band_eV": null, "below_conduction_band_eV": null}], "formation_energy_with_fermi_level_at_valence_band_top_eV": {"+2": 1.63, "+1": 2.07, "0": null, "-1": null, "-2": null, "-3": null, "-4": null}, "formation_energy_with_fermi_level_in_mid_gap_eV": null, "growth_for_these_energies": {"favours_the_defect": "most", "chemical_potentials_from_elements_at_0_K_eV": {"Si": -0.25}, "in_equilibrium_with": ["the phases into which the crystal would decompose, in its place", "elemental Te", "solid SiTe₂ (structure by analogy)"]}, "opposite_growth": {"chemical_potentials_from_elements_at_0_K_eV": {"Si": -0.23}, "in_equilibrium_with": ["the phases into which the crystal would decompose, in its place", "solid SiTe₂ (structure by analogy)", "solid Si₂Te₃ from our own calculations"], "adds_to_formation_energy_eV": 0.02}, "unpaired_electrons": {"+2": 0, "0": null, "-1": null, "-2": null, "-3": null}}, "structure": {"cell": {"a": 6.269, "c": 12.613}, "sites": [["Ag", "4d", 0, 0.5, 0.25], ["Cd", "2a", 0, 0, 0], ["Si", "2b", 0, 0, 0.5], ["Te", "8i", 0.2276, 0.2276, 0.3785]], "relaxed_in": "r²SCAN+rVV10", "starting_structure": "a calculated one, made by putting other elements into a structure from the Materials Project or the Crystallography Open Database and relaxing it with the learned potential PET-OMat"}, "ground_state": {"method": "r²SCAN+rVV10", "program": "our DFT code", "energy_above_hull_meV_per_atom": 13, "magnetic_order": "none"}, "notes_on_the_results": {"notes": ["Aligned by the mean electrostatic potential, HSE06's valence-band top lies 0.29 eV below r²SCAN+rVV10's, and its conduction-band bottom 0.19 eV above r²SCAN+rVV10's, whose gap is 0.64 eV with the supercell's settings. These values leave out spin–orbit coupling, which narrows the ground state's gap by 0.19 eV. Unless it is said below, a deep level stays put while those edges move, so its depth changes by that edge's shift.", "At a charge of −3, with one unpaired electron and 39% of the atoms' spin on two Te, its 4 nearest Te (at first 2.53 Å away) move about 0.2 Å inwards. At a charge of −2, its 4 nearest Te (at first 2.53 Å away) move by 0.1 to 0.4 Å inwards. At a charge of −1, with one unpaired electron and 38% of the atoms' spin on two Te, its 4 nearest Te (at first 2.53 Å away) move by 0.1 to 0.4 Å inwards. At a charge of 0, its 4 nearest Te (at first 2.53 Å away) move by 0.1 to 0.5 Å inwards. At a charge of +2, one Te atom nearby moves 2.3 Å, into the empty site, and then has 3 Te at 2.80 Å.", "These energies put the crystal 13 meV per atom above its competing phases of other formulas, which is within the functional's error, so it is taken as level with them, which narrows the chemical potentials' range or fixes them.", "The following capture's numbers are only for information, and aren't settled, since the energy of one of its two charges isn't. At a charge of −2 the defect can capture a hole from the valence-band top, which frees 0.67 eV. The atoms then move, by 4.2 amu^½ Å in mass-weighted distance, and give 0.08 eV to phonons, so the emission peaks at 0.58 eV. Of that relaxation, 0.03 eV is the correction for the cell's size, mostly for the ions' polarisation beyond it. The motion and its forces are only those within the cell. They relax too little within the cell for the phonons' energy to be told from noise, but by a classical estimate the band is 0.16 eV wide at half its height at 300 K. As it came, that energy is 13 meV, for a Huang–Rhys factor of 6.8, which is only for information. The two states' parabolas cross 1.0 eV up, which is the classical barrier to capture without light. Any error in HSE06's gap passes into these energies. With so little relaxation the barrier can't be told from noise either. In our tests in GaN, this method's emission peaks were 0.15 to 0.9 eV too low.", "At a charge of 0 at least one starting structure didn't settle, or rearranged the whole cell, and is left out. At a charge of −2 or above, the vacancy's holes can bond the anions around it in many ways. So further starting structures brought those anions together, or moved one towards the empty site. The most promising new structures, if any, were also relaxed in r²SCAN+rVV10, and count where it finds them clearly lower. A still lower one isn't ruled out. The spin isn't settled, since with two unpaired electrons the charge of 0 lies only about 0.01 eV higher than with none; and with three unpaired electrons the charge of −1 lies only about 0.03 eV higher than with one; and with two unpaired electrons the charge of −2 lies only about 0.06 eV higher than with none. Not every starting structure settled in the search for a distortion that traps a hole at a charge of −2, so a lower state at a charge of −1 may have been missed.", "This method gives each carrier all of its band edge's move from r²SCAN to HSE06, or none of it, though a carrier may really take a part. Carriers that several atoms near the defect share are given none, which may leave the calculated state too low at a charge of +4, +3, +2, +1, 0, −1, −2 and −3. Carriers in a wide orbital are given all of it, which raises the calculated state by 0.6 eV at a charge of +4 and 0.3 eV at +3, and may be too much. So the energy at a charge of +4, +3, 0, −1 or −2 turns on that, and isn't settled. That leaves the list of stable charges, the formation energy in mid-gap and the levels (+2/0), (0/−1), (−1/−2) and (−2/−3) unsettled.", "The closed shell at a charge of −4 didn't come out stable, but may be, since in r²SCAN the size correction and the valence-band top's move to HSE06's come to over two thirds of its level's height.", "These numbers aren't settled, and are only for information. With the Fermi level at the valence-band top, the formation energy came out at 3.80 eV at a charge of +4, 2.85 eV at +3, 2.26 eV at 0, 2.66 eV at −1 and 3.33 eV at −2.", "At a charge of −4, where it isn't stable, the last carriers may be the band's own, which only so small a cell holds near the defect. The size correction reaches 2.9 eV, so the energy at a charge of −3 and −4 is less sure. Each charge's spin was chosen at a k-point that splits degenerate levels, and in PBEsol unless another came close there, so a higher one may be the true one. At a charge of +2 it has in effect become Te on Si's site beside a vacancy of Te. No barrier to that change was calculated, so a plain vacancy may persist, with other levels. Only the nearest neighbours are listed, so longer bonds may be left out.", "Separate calculations, on this crystal or similar ones, suggest that, at a charge of −3 or −4, the vacancy may have a lower structure than this search found, in which an atom of another element has left its own site for the empty one. So the values that this is estimated to change most aren't given, and others may be off by some tenths of an eV. The other values and notes are for the structures that were found, which may persist behind a barrier that wasn't calculated."]}, "run_times": {"this_property": ["Our DFT code, r²SCAN single point, 2 runs (8 atoms): 8 s (36 k-points) and 8 s (147 k-points) on 4 vCPUs (AMD EPYC).", "Our DFT code, r²SCAN single point with band energies, 5 runs (8 atoms): from 7 s (5×5×5 k-mesh, bands at 11 k-points) to 16 s (5×5×5 k-mesh, bands at 61 k-points) on 4 vCPUs, summing to 55 s.", "Our DFT code, HSE06 single point with band energies (8 atoms, 75 k-points, bands at 2 k-points): 79 s on 16 vCPUs (AMD EPYC).", "Our DFT code, HSE06 single point (8 atoms, 75 k-points): 25 s on 16 vCPUs (Intel Xeon 6975P-C).", "Our DFT code, r²SCAN DFPT Γ-point phonons, permittivity and Born charges with their ground state (8 atoms, 147 k-points, further k-points of its own for the field's response): 4.5 min on 4 vCPUs (Intel Xeon 6975P-C).", "pydefect, finite-size charge corrections, 60 runs: 2 to 4 s each on 4 vCPUs, summing to 2.4 min.", "Its runs, timed or not, include those on the perfect crystal, and any on an element, but not those behind its hull of competing phases."]}}